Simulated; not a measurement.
{"formula": "MgSn3", "space_group": "I4/mmm", "property": "optical response and colour of a metal", "method": {"name": "r²SCAN", "program": "dft", "known_error": "In our tests on 21 metals, its reflectance near 633 nm missed the measured one by 4 percentage points in the median, but by 19 to 28 in copper, TiN and AuAl₂, and in an earlier test by 38 in VN."}, "notes": ["The spectrum is that of independent particles, without local fields or spin–orbit coupling. The free electrons' damping isn't calculated, but taken as 0.1 eV. The transitions between bands are smeared by 0.1 eV, and their lifetimes, which would smooth peaks and dips, are left out.", "A reflectance is a flat surface's at normal incidence, and the colour is that of its mirror reflection in daylight. They and ε are means over polarisations. The film is free-standing and has that mean ε, and the sunlight is AM1.5G. The sphere is far smaller than the wavelength, and a value for a range is a mean over photon energy.", "The lowest plasmon is taken as the first energy at which ε₁ rises through zero with an ε₂ under 2, or under 5 if that zero is sharp. The strongest peak of energy loss can lie far higher. Over 8 eV ε₁ often grazes zero, so the plasmon can be many eV wide, and another zero could have counted. Its energy hasn't been tested against measurement.", "The remaining notes are on the crystal's structure and ground state.", "r²SCAN puts grey tin, the reference for Sn, about 0.1 eV per atom too far below white tin, the metal (against the real difference in Mehl et al., arXiv:2010.07168). So a metal's formation energy can be about 0.1 eV too high for each Sn atom, as our fit to measured intermetallics also finds, with a wide scatter. That changes its energy above the hull only where elemental Sn is a competing phase."], "caution": "The crystal's structure or ground state is in some doubt; see the notes after the results.", "values": {"unscreened_plasma_energy_of_free_electrons_eV": 8.64, "least_unscreened_plasma_energy_over_polarisations_eV": 8.26, "polarisation_of_plasmon_and_onset": "along c", "lowest_plasmon_eV": 13.26, "interband_onset_eV": null, "reflectance_percent": {"450 nm": 85, "550 nm": 85, "633 nm": 84, "650 nm": 84}, "permittivity_at_633_nm": {"ε1": -41, "ε2": 31}, "interband_ε2": {"0.5 eV": 114, "0.75 eV": 76, "1 eV": 58, "1.25 eV": 58, "1.5 eV": 60, "2 eV": 28, "3 eV": 8.5, "5 eV": 1.5}, "plasmonic_quality_−ε1/ε2_at_633_nm": 1.3, "colour_CIELAB": {"L*": 94, "a*": -1, "b*": 0, "C*": 1}, "sunlight_absorbed_by_an_opaque_piece_percent": 16, "daylight_through_a_10_nm_film_percent": 10, "width_of_hyperbolic_range_eV": 0.0, "absorption_of_a_small_sphere_in_water_um2_per_um3": {"400 to 700 nm": 4.6, "700 to 1350 nm": 1.6}, "mean_interband_ε2_from_800_to_2500_nm": 69}, "structure": {"cell": {"a": 4.555, "c": 9.842}, "sites": [["Mg", "2a", 0, 0, 0], ["Sn", "2b", 0, 0, 0.5], ["Sn", "4d", 0, 0.5, 0.25]], "relaxed_in": "r²SCAN", "starting_structure": "a calculated one from the Materials Project"}, "ground_state": {"method": "r²SCAN", "program": "dft", "energy_above_hull_meV_per_atom": 195, "magnetic_order": "none"}, "notes_on_the_results": {"notes": ["The free electrons' plasma energy is 8.64 eV (8.3 across c and 9.4 along c). The plasmon is given for light polarised along c, where the crystal conducts best. With the transitions between bands, the lowest plasmon lies at 13.26 eV, where that polarisation's ε₁ rises through zero and ε₂, with the free electrons' part, is 0.12.", "Up to 8 eV, the mean ε₂ of the transitions between bands has a local peak of 118 at 0.4 eV. For light polarised along c, the ε₂ of the transitions between bands is already over 1 at 0.3 eV, the lowest energy that is looked at, so no onset is given. A clear window, in which it stays under 1 just above the plasmon, is looked for only where the plasmon lies under 5 eV.", "The absorption of a small sphere of it in water has no strong, clear peak between 0.5 and 5 eV, but rises to 51 μm² per μm³ by 5 eV. The sphere's plasmon needs ε₁ near −3.5 and a small ε₂.", "The remaining notes are on the crystal's structure and ground state.", "Another structure of this formula, one from the Materials Project in space group Pm-3m, lies 8 meV per atom below the crystal."]}, "run_times": {"this_property": ["r²SCAN single point with independent-particle optics (4 atoms, 600 k-points, 56 bands, k·p interpolation between the k-points): 31 s on 4 vCPUs (Intel Xeon)."]}}